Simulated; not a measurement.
{"fragment": "CH2CCH", "formula": "C3H3", "face": "HfN(100)", "about": "Part of a network of reactions for the thermal atomic layer deposition of HfN on itself. The slab was cut from the crystal at rev-vdW-DF2's lattice (a = 4.529 Å), and is 6.9 Å thick, with its lowest 50% of atoms held and Hf and N outermost. In rev-vdW-DF2 it had the lowest surface energy of 6 endings with the film's own formula, of 6 low-index faces that aren't polar, each in its smallest cell. In rev-vdW-DF2's tests of this slab with Cl, CO and an adatom, a finer k-mesh than the energies' moved an energy of adsorption by up to 0.02 eV (1.1%), a wider cell (where the site was the same) by 0.01 eV (0.6%), and more held layers by 0.07 eV (3.0%), where the percentages are of those energies' mean size. Its low work function can bring the program's warning of density in the vacuum, but 7.5 Å more vacuum moved the energies of NH₃, NH₂ and Br by at most 0.001 eV (0.1% of their binding). Vibrations are taken on a rigid slab, so by the reduced mass the stretch of a bond to one of its N, other than H's, can be a quarter or more too low.", "method": "Plane-wave PAW DFT. rev-vdW-DF2 made the structures and vibrations, from starts that learned potentials proposed, and r²SCAN+rVV10, optB88-vdW and RPBE are single points on those structures. optB88-vdW is close kin to rev-vdW-DF2, so their agreement shows little, and RPBE has no dispersion, so it binds large fragments too weakly. A star marks what is adsorbed. Each fragment is alone in its cell on a clean face, where a film that grows is crowded and rough. Energies are electronic, with no zero-point energy unless they say so. The slab is Hf40N40, with its lowest 40 atoms held, in a cell of 1.03 nm² by 22.5 Å, with a dipole correction. Its k-mesh is 2×2 shifted for structures and 3×3 for energies, which are extrapolated from a Gaussian smearing of 0.2 eV. Each energy had a search for lower electronic states. rev-vdW-DF2's also tested for a magnet, and the other methods have spin only where it found one. Free molecules and solids were relaxed in rev-vdW-DF2 too, in cells and meshes of their own, and each method has one cutoff for them and the slab. Atoms count as bonded within 1.22 times the sum of their covalent radii plus 0.1 Å, and hollows of different stacking aren't told apart. Wavenumbers are with the slab held still, so by the reduced mass the stretch of a bond to one of its atoms is too low, by up to about half where that atom is much the lighter.", "search": "The learned potential PET-MAD relaxed 112 starts, which were made by docking it at random sites. It then tried 64 changes to the lowest. Another learned potential relaxed 144 more starts. DFT relaxed 2 of the proposed structures.", "known_errors": ["Against 9 binding energies of H, O and small molecules on Ru, Rh and Ir, derived from measurements, the mean absolute error was 0.33 eV (29% of the mean size) in rev-vdW-DF2, 0.49 (43%) in r²SCAN+rVV10, 0.33 (29%) in optB88-vdW and 0.29 (25%) in RPBE. In rev-vdW-DF2, all of them were too strong. RPBE's error is mostly that of NH₃ and two alkanes, which it binds too weakly or not at all. In rev-vdW-DF2, 7 differences between them of over 0.2 eV (0.61 on average) were 25% off, and 100% had the right sign. So rev-vdW-DF2 missed our pass mark (0.2 eV and 25%, with differences under 50% off and 85% right in sign). Trends between faces are barely tested. No measured case had a halogen, a precursor or a large ligand, or was on Mo or a compound.", "A random 75 early fragments were searched again, about three times as hard and from another seed. In rev-vdW-DF2 that found a state over 0.1 eV lower (3% of a mean formation energy) in 6 of them, by at most 0.8 eV. The larger ones among them had had about 50 to 65 starts on PET-MAD, where later ones have 112."], "first_starts_that_became_something_else_on_PET-MAD": {"cyclo[CCH2CH]*": 1}, "formation_energy_eV": {"reaction": "3 CH4(g) → CH2CCH* + 4.5 H2(g)", "rev-vdW-DF2": 3.27, "r²SCAN+rVV10": 3.45, "optB88-vdW": 3.07, "RPBE": 4.04, "range": "0.97 eV, 28% of their mean size (0.38 eV without RPBE)", "signs": "agree"}, "in_rev-vdW-DF2": {"bonded": "C to 1 Hf (×2)", "bonds_to_the_slab_Å": {"C1–Hf(s)": [2.37], "C4–Hf(s)": [2.54]}, "own_bonds_Å": {"C1–H2": 1.09, "C1–C3": 1.28, "C3–C4": 1.36, "C4–H5": 1.1, "C4–H6": 1.1}, "bader_charge_e": -0.7, "bader_charges_e": {"C1": -0.23, "H2": 0.07, "C3": -0.4, "C4": -0.2, "H5": 0.03, "H6": 0.03}, "work_function_eV": {"clean": 2.87, "with_it": 3.02}, "d_band_centre_of_the_bonded_atoms_when_clean_eV": 1.44, "largest_move_of_a_slab_atom_Å": 0.16, "wavenumbers_cm-1": "99 121 133 244 319 351 441 534 690 756 855 1009 1062 1392 1875 2974 3037 3097", "poses_and_their_eV_above_it_on_the_structures_mesh": [["C to 1 Hf (×2)", 0.0], ["C to 1 Hf (×2); C to 2 Hf", 0.35]], "structure_Å": "C1 0.00 0.00 2.37; H2 -0.72 -0.24 3.15; C3 1.20 0.40 2.54; C4 2.49 0.83 2.50; H5 2.70 1.88 2.77; H6 3.29 0.12 2.78; Hf(s) -0.31 -0.10 0.02; Hf(s) 2.71 0.90 -0.03"}, "run_times": ["a search for a fragment's poses with the learned potential PET-MAD (86 atoms): 396 s on 16 vCPUs (AMD EPYC).", "relaxations with a learned potential, and not DFT (86 atoms): 14 s on one shared H100.", "rev-vdW-DF2 relaxation of a slab, 3 runs (80 to 86 atoms): 41 to 246 s each on 16 vCPUs (AMD EPYC, Intel Xeon).", "rev-vdW-DF2 single point on a slab, with a search for lower electronic states, 3 runs (80 to 86 atoms): 29 to 506 s each on 16 vCPUs (AMD EPYC).", "r²SCAN+rVV10 single point on a slab, with a search for lower electronic states, 2 runs (80 to 86 atoms): 213 to 399 s each on 16 vCPUs (Intel Xeon).", "optB88-vdW single point on a slab, with a search for lower electronic states, 2 runs (80 to 86 atoms): 80 to 164 s each on 16 vCPUs (AMD EPYC, Intel Xeon).", "RPBE single point on a slab, with a search for lower electronic states, 2 runs (80 to 86 atoms): 51 to 95 s each on 16 vCPUs (AMD EPYC, Intel Xeon).", "rev-vdW-DF2 force constants of an adsorbate by finite differences in the DFT code (86 atoms): 541 s on 16 vCPUs (AMD EPYC)."]}